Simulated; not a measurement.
{"formula": "BiSb2Te4", "space_group": "R-3m", "property": "relaxed structure and formation energy", "method": {"name": "r²SCAN+rVV10", "program": "dft", "known_error": "On layered crystals in our tests, it missed measured formation enthalpies by 0.08 eV per atom and volumes by 1.9% on average. Its competing phases and elements may have used one too. Put on one zero, their energies agreed within 0.13 meV per atom in nine of ten, but about one magnetic run in fifty ended in another state."}, "notes": ["The values with spin–orbit coupling rest on a further run, with no atom moved. All the others leave it out.", "The hull is built from a list of measured and predicted phases of these elements, in the same method. Most of those were relaxed by a learned potential and then loosely by DFT, which in a few left the potential's cell as it was.", "Without spin–orbit coupling, which lowers free atoms of Tl, Pb, Bi and Po, the cohesive energy is too high.", "The states at the Fermi level are averaged over about 0.1 eV.", "A label such as Te1 counts that element's sites, in the structure's order.", "The formation energy is relative to rhombohedral Bi, rhombohedral Sb and trigonal Te.", "Our list of phases has no other structure of this formula, so none was compared."], "caution": "Some of these results are doubtful; see the notes after them.", "values": {"formation_energy_eV_per_atom": -0.097, "energy_above_hull_meV_per_atom": 78, "cohesive_energy_eV_per_atom": 2.69, "band_gap_eV": 0.0, "states_at_fermi_level_per_eV_per_atom": 0.49, "unenhanced_sommerfeld_coefficient_mJ_per_K2_per_mol_of_atoms": 1.16, "density_g_per_cm3": 6.96, "volume_Å3_per_atom": 32.8, "magnetic_order": "none", "formation_energy_with_spin_orbit_eV_per_atom": -0.096, "band_gap_with_spin_orbit_eV": 0.0, "states_at_fermi_level_with_spin_orbit_per_eV_per_atom": 0.46, "dimensions_of_bonding": 2, "is_polar": false, "nearest_neighbours_Å": {"Sb–Te": 3.02, "Bi–Te": 3.16}, "neighbours": {"Bi": "6 Te at 3.16 Å [BiTe₆ octahedron]", "Sb": "6 Te (3 at 3.02 and 3 at 3.24 Å) [SbTe₆ octahedron, angles 87 to 97°]", "Te1": "3 Sb at 3.02 Å", "Te2": "3 Bi at 3.16 Å and 3 Sb at 3.24 Å"}, "lowest_mixture_of_other_formulas": [{"formula": "BiSb3Te6", "space_group": "Cm", "share_of_atoms": 0.794, "formation_energy_eV_per_atom": -0.167, "structure_is_from": "the Materials Project"}, {"formula": "Bi2Te3", "space_group": "R-3m", "share_of_atoms": 0.159, "formation_energy_eV_per_atom": -0.268, "structure_is_from": "the Materials Project"}, {"formula": "Sb", "share_of_atoms": 0.048}], "energy_above_that_mixture_meV_per_atom": 78}, "structure": {"cell": {"a": 4.507, "c": 39.151}, "sites": [["Bi", "3a", 0, 0, 0], ["Sb", "6c", 0, 0, 0.4283], ["Te", "6c", 0, 0, 0.134], ["Te", "6c", 0, 0, 0.2875]], "relaxed_in": "r²SCAN+rVV10", "before_relaxation": {"source": "a calculated one from the Alexandria database", "space_group": "R-3m", "cell": {"a": 4.531, "c": 40.092}, "sites": [["Bi", "3a", 0, 0, 0], ["Sb", "6c", 0, 0, 0.4287], ["Te", "6c", 0, 0, 0.1336], ["Te", "6c", 0, 0, 0.2877]]}}, "notes_on_the_results": {"notes": ["DFT reaches this structure both by itself and after a learned potential has taken the relaxation's first steps. No distortion of lower symmetry was looked for, except any that an order of spins or orbitals brings, so the crystal may be unstable against one.", "In a separate calculation of its elastic constants at 0 K, a strain lowered the structure's energy, so it came out mechanically unstable. These values are for it undistorted.", "The strongest bonds, judged by their lengths, form layers, and the shortest contact between those is Te–Te at 3.65 Å.", "No lower state came from starting with parallel or opposed spins."]}, "run_times": {"relaxation_and_ground_state": ["The learned potential PET-MAD, first guess at the structure, which DFT may not use (7 atoms): 12 s on 4 vCPUs (AMD EPYC).", "r²SCAN+rVV10 single point, 7 runs (7 atoms): from 7 s (169 k-points, light settings) to 13 s (169 k-points, spin-polarised, light settings) on 4 vCPUs (AMD EPYC), summing to 67 s.", "r²SCAN+rVV10 single point, 3 runs (14 atoms, spin-polarised, light settings): from 9 s (100 k-points) to 13 s (98 k-points) on 16 vCPUs (AMD EPYC), summing to 33 s.", "r²SCAN+rVV10 relaxation, 3 runs (7 atoms): from 9 s (169 k-points, 6 steps) to 12 s (432 k-points, 6 steps) on 16 vCPUs (AMD EPYC), summing to 33 s.", "r²SCAN+rVV10 relaxation, 2 runs (7 atoms, 100 k-points): 10 s (3 steps) and 12 s (5 steps) on 4 vCPUs (AMD EPYC).", "r²SCAN+rVV10 single point with band energies (7 atoms, 196 k-points, bands at 111 k-points): 10 s on 16 vCPUs (AMD EPYC).", "r²SCAN+rVV10 single point with density of states (7 atoms, 100 k-points, 800-point k-mesh for the density of states): 8 s on 16 vCPUs (AMD EPYC).", "r²SCAN+rVV10+SOC single point with density of states (7 atoms, 100 k-points, 800-point k-mesh for the density of states): 19 s on 16 vCPUs (AMD EPYC).", "Together these used 34 vCPU-minutes."]}}